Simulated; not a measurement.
{"formula": "MnAu2", "space_group": "Pnma", "property": "Mössbauer parameters", "of": {"nucleus": "197Au"}, "method": {"name": "r²SCAN", "program": "dft", "known_error": "Those of linear gold(I) were 11 to 38% too small, and those of square-planar gold(III) up to 1.9 mm/s off, most of all where the measured one is near zero. These runs use the DFT code's usual PAW data, as the ground state did."}, "notes": ["The hyperfine field rests on the calculated magnetic order, leaves out its orbital and dipolar parts, which can be as large, and isn't given as a value. It has hardly been tested at this nucleus, and may be several times off.", "Spin–orbit coupling is left out, which can move the gradients at and beside Au. In our tests it moved some heavy elements' by next to nothing, and Bi's in Bi₂Se₃ by over half.", "The gradients are those of the magnetic state, whose order, uneven filling of the orbitals or slight distortion can give a site a gradient or an asymmetry that the structure's symmetry forbids.", "Where the asymmetry is near 1, the signs and Vzz's axis say little.", "A range runs over a site's atoms, which the magnetic state makes differ.", "The remaining notes are on the crystal's structure and ground state.", "r²SCAN can give a metal moments that are too large, or that the real one lacks, and can choose the wrong order.", "r²SCAN's large moments on Mn made several metals' volumes over 5% too large in our tests."], "caution": "The crystal's structure or ground state is in some doubt; see the notes after the results.", "values": {"sites": {"Au1": {"isomer_shift_mm_per_s": null, "quadrupole_splitting_mm_per_s": {"from": -0.52, "to": -0.41}, "Vzz_1e21_V_per_m2": {"from": -4.87, "to": -3.56}, "asymmetry": {"from": 0.08, "to": 0.69}, "contact_hyperfine_field_T": null}, "Au2": {"isomer_shift_mm_per_s": null, "quadrupole_splitting_mm_per_s": {"from": 0.4, "to": 0.52}, "Vzz_1e21_V_per_m2": {"from": 3.44, "to": 4.39}, "asymmetry": {"from": 0.77, "to": 0.84}, "contact_hyperfine_field_T": null}}}, "structure": {"cell": {"a": 5.747, "b": 4.11, "c": 8.547}, "sites": [["Mn", "4c", 0.1407, 0.25, 0.0891], ["Au", "4c", 0.1067, 0.25, 0.7611], ["Au", "4c", 0.1453, 0.25, 0.4235]], "relaxed_in": "r²SCAN", "starting_structure": "a calculated one from the Alexandria database"}, "ground_state": {"method": "r²SCAN", "program": "dft", "energy_above_hull_meV_per_atom": 50, "magnetic_order": "antiferromagnetic"}, "notes_on_the_results": {"notes": ["The parameters are for atoms at rest. Velocities are for the γ ray of 77.3 keV. The splitting has the sign of eQVzz, for the ground level's tabulated quadrupole moment Q of +547 mb (Stone, IAEA, INDC(NDS)-0833, 2021). A site's number counts its element's sites in the structure's order.", "At Au1 the isomer shift comes out as +1.58 to +1.65 mm/s.", "At Au1 the calculation gives a contact hyperfine field of size 4.1 to 65.1 T.", "At Au2 the isomer shift comes out as +1.95 to +2.07 mm/s.", "At Au2 the calculation gives a contact hyperfine field of size 37.5 to 70.9 T.", "By Löwdin's projections in the DFT code, Au1's d orbitals hold 9.74 electrons, and dxy + dx²−y² − (dxz + dyz)/2 − dz² is −0.01, with z along the axis of Vzz; Au2's d orbitals hold 9.72 electrons, and dxy + dx²−y² − (dxz + dyz)/2 − dz² is 0.00, with z along the axis of Vzz. These counts move charge from anions to cations, so they compare only between sites with like neighbours, and to about 0.03 electron. A positive imbalance makes Vzz more positive, but uneven p orbitals, which aren't counted, often outweigh it.", "The isomer shift is against a source in Pt, from the density at the nucleus by a straight line that is fitted to the measured shifts of 12 sites. It misses those by nearly a fifth of their range, so the shift isn't given as a value.", "The remaining notes are on the crystal's structure and ground state.", "The crystal lies 50 meV per atom above another structure of this formula, one from the Materials Project in space group I4/mmm.", "In its magnetic order, a distortion strains the crystal by up to 0.4%, which is averaged out in the structure that is given."]}, "run_times": {"this_property": ["r²SCAN single point with electric field gradients (24 atoms, 480 k-points, spin-polarised): 2.1 min on 16 vCPUs (Intel Xeon).", "r²SCAN single point with electric field gradients on a coarser k-mesh as a check (24 atoms, 216 k-points, spin-polarised): 2.4 min on 16 vCPUs (Intel Xeon).", "r²SCAN single point (24 atoms, 216 k-points, spin-polarised): 7.3 min on 16 vCPUs (Intel Xeon).", "Together these used 3.2 vCPU-hours."]}}